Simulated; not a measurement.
{"formula": "Sr3Zn2O4Cl2", "space_group": "I4/mmm", "property": "electric field gradients and quadrupole couplings", "method": {"name": "r²SCAN", "program": "dft", "known_error": "In our tests on 74 crystals, 83 quadrupole couplings of various elements lay typically 10% from the measured ones, and within 25% four times in five, though small ones can be far off."}, "notes": ["The gradients are for atoms at rest. Vzz is the tensor's principal value of largest size. A coupling is the size of eQVzz/h, for the isotope's tabulated quadrupole moment Q (Stone, IAEA, INDC(NDS)-0833, 2021). A site's number counts its element's sites in the structure's order.", "The remaining notes are on the crystal's structure and ground state.", "The gap of an oxide of Zn, Cd, In or tetravalent Sn in r²SCAN is often half the real one."], "values": {"sites": {"Sr1": {"Vzz_1e21_V_per_m2": -3.03, "asymmetry": 0.0, "isotope": "87Sr", "quadrupole_coupling_size_MHz": 22.4, "highest_NQR_line_MHz": 3.73}, "Sr2": {"Vzz_1e21_V_per_m2": 0.46, "asymmetry": 0.0, "isotope": "87Sr", "quadrupole_coupling_size_MHz": 3.36, "highest_NQR_line_MHz": 0.56}, "Zn": {"Vzz_1e21_V_per_m2": 16.4, "asymmetry": 0.0, "isotope": "67Zn", "quadrupole_coupling_size_MHz": 48.5, "highest_NQR_line_MHz": 14.6}, "O": {"Vzz_1e21_V_per_m2": 6.84, "asymmetry": 0.65, "isotope": "17O", "quadrupole_coupling_size_MHz": 4.23, "highest_NQR_line_MHz": 1.19}, "Cl": {"Vzz_1e21_V_per_m2": 1.85, "asymmetry": 0.0, "Vzz_axis": "along c (towards a neighbouring Zn)", "isotope": "35Cl", "quadrupole_coupling_size_MHz": 3.65, "highest_NQR_line_MHz": 1.82}}}, "structure": {"cell": {"a": 4.052, "c": 22.114}, "sites": [["Sr", "2a", 0, 0, 0], ["Sr", "4e", 0, 0, 0.1498], ["Zn", "4e", 0, 0, 0.4204], ["O", "8g", 0, 0.5, 0.0774], ["Cl", "4e", 0, 0, 0.2981]], "relaxed_in": "r²SCAN", "starting_structure": "a calculated one from the Open Quantum Materials Database"}, "ground_state": {"method": "r²SCAN", "program": "dft", "energy_above_hull_meV_per_atom": 60, "magnetic_order": "none"}, "notes_on_the_results": {"notes": ["By Löwdin's projections, Cl's p orbital along the axis of Vzz holds 1.82 electrons, and the two across it 1.83 each on average. These counts move charge from anions to cations, so they compare only between sites with like neighbours, and to about 0.03 electron. In our tests an imbalance of under 0.2 electron followed the gradient poorly."]}, "run_times": {"this_property": ["r²SCAN single point with electric field gradients (11 atoms, 243 k-points): 5 s on 4 vCPUs (AMD EPYC).", "r²SCAN single point (11 atoms, 243 k-points): 5 s on 4 vCPUs (AMD EPYC).", "Together these used 40 vCPU-seconds."]}}